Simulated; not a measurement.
{"series": "Hf(CH3O)(MeCp)2(CH3)* → Hf(CH3O)(MeCp)2* + CH3* (MeCp is methylcyclopentadienyl, C6H7), on the clean faces of conductors", "what_changes": "the face", "about": "These values are gathered from the members' own records, and the series may have further members that aren't given here. A pair of members is compared in the methods that have both. The methods disagree on it if two put it in opposite orders, each by more than any stated margin, and it's otherwise too close to tell if one is within that margin. Signs are counted likewise. A percentage is null where the mean size is within the margin. Agreement between methods doesn't show that they're right.", "quantities": [{"quantity": "the reaction's energy, in eV", "methods_and_checks": ["Plane-wave PAW DFT. rev-vdW-DF2 made the structures and vibrations, from starts that learned potentials proposed, and r²SCAN+rVV10, optB88-vdW and RPBE are single points on those structures. optB88-vdW is close kin to rev-vdW-DF2, so their agreement shows little, and RPBE has no dispersion, so it binds large fragments too weakly. A star marks what is adsorbed. Each fragment is alone in its cell on a clean face, where a film that grows is crowded and rough. Energies are electronic, with no zero-point energy unless they say so. Against 9 binding energies of H, O and small molecules on Ru, Rh and Ir, derived from measurements, the mean absolute error was 0.33 eV (29% of the mean size) in rev-vdW-DF2, 0.49 (43%) in r²SCAN+rVV10, 0.33 (29%) in optB88-vdW and 0.29 (25%) in RPBE. In rev-vdW-DF2, all of them were too strong. RPBE's error is mostly that of NH₃ and two alkanes, which it binds too weakly or not at all. In rev-vdW-DF2, 7 differences between them of over 0.2 eV (0.61 on average) were 25% off, and 100% had the right sign. So rev-vdW-DF2 missed our pass mark (0.2 eV and 25%, with differences under 50% off and 85% right in sign). Trends between faces are barely tested. No measured case had a halogen, a precursor or a large ligand, or was on Mo or a compound. In all 26 whole reactions that were checked against tabulated enthalpies (of metal halides, carbonyls and RuO₄), all four methods put the way from the gaseous precursor to the film too far uphill, by a mean 1.6 to 1.9 eV a molecule (47% to 57% of the mean size). Their spread doesn't show this error, and how it's shared among the steps is unknown."], "members": [{"member": "HfN(100)", "r²SCAN+rVV10": -0.28, "optB88-vdW": -0.18, "RPBE": -0.3}, {"member": "HfSi(210)", "rev-vdW-DF2": -0.28, "r²SCAN+rVV10": -0.27, "RPBE": -0.06}]}, {"quantity": "the barrier, as the rise from the reactants to the highest of them, the top and the products, in eV", "methods_and_checks": ["Plane-wave PAW DFT. rev-vdW-DF2 made the structures and vibrations, from starts that learned potentials proposed, and r²SCAN+rVV10, optB88-vdW and RPBE are single points on those structures. optB88-vdW is close kin to rev-vdW-DF2, so their agreement shows little, and RPBE has no dispersion, so it binds large fragments too weakly. A star marks what is adsorbed. Each fragment is alone in its cell on a clean face, where a film that grows is crowded and rough. Energies are electronic, with no zero-point energy unless they say so. Against 15 barriers of small molecules on Ru, Rh, Ir and NiAl, derived from measurements (three are those of functionals that match molecular beams, one of them RPBE), the mean absolute error was 0.41 eV (46% of the mean size) in rev-vdW-DF2, 0.50 (55%) in r²SCAN+rVV10, 0.35 (39%) in optB88-vdW and 0.16 (18%) in RPBE. On average rev-vdW-DF2 put the 7 from the gas 0.56 eV (77%) too low, the 5 splittings on the surface 0.29 eV (31%) too low and the 3 recombinations 0.28 eV (22%) too high. In rev-vdW-DF2, 29 differences between them of over 0.2 eV (0.87 on average) were 58% off, and 86% had the right sign. So rev-vdW-DF2 missed our pass mark (0.2 eV and 25%, with differences under 50% off and 85% right in sign). RPBE met it. Trends between faces are barely tested. No measured case had a halogen, a precursor or a large ligand, or was on Mo or a silicide. In all 26 whole reactions that were checked against tabulated enthalpies (of metal halides, carbonyls and RuO₄), all four methods put the way from the gaseous precursor to the film too far uphill, by a mean 1.6 to 1.9 eV a molecule (47% to 57% of the mean size). Their spread doesn't show this error, and how it's shared among the steps is unknown."], "members": [{"member": "HfN(100)", "rev-vdW-DF2": 0.79, "r²SCAN+rVV10": 0.76, "optB88-vdW": 0.78, "RPBE": 0.96}, {"member": "HfSi(210)", "rev-vdW-DF2": 0.63, "r²SCAN+rVV10": 0.65, "optB88-vdW": 0.63, "RPBE": 0.69}], "agreement": {"margin": 0.05, "all methods but RPBE": {"on_each_member's_sign": {"agree": 2, "disagree": 0}, "on_each_pair's_order": {"agree": 1, "disagree": 0}}, "all methods": {"on_each_member's_sign": {"agree": 2, "disagree": 0}, "on_each_pair's_order": {"agree": 1, "disagree": 0}}, "r²SCAN+rVV10 against rev-vdW-DF2": {"on_each_member's_sign": {"agree": 2, "disagree": 0}, "on_each_pair's_order": {"agree": 1, "disagree": 0}, "mean_difference": -0.005, "mean_absolute_difference_as_percent_of_the_mean_size": 3.5, "mean_absolute_difference_in_changes_between_members_as_percent_of_their_mean_size": 31.3}, "optB88-vdW against rev-vdW-DF2": {"on_each_member's_sign": {"agree": 2, "disagree": 0}, "on_each_pair's_order": {"agree": 1, "disagree": 0}, "mean_difference": -0.005, "mean_absolute_difference_as_percent_of_the_mean_size": 0.7, "mean_absolute_difference_in_changes_between_members_as_percent_of_their_mean_size": 6.3}, "RPBE against rev-vdW-DF2": {"on_each_member's_sign": {"agree": 2, "disagree": 0}, "on_each_pair's_order": {"agree": 1, "disagree": 0}, "mean_difference": 0.115, "mean_absolute_difference_as_percent_of_the_mean_size": 16.2, "mean_absolute_difference_in_changes_between_members_as_percent_of_their_mean_size": 68.7}}}]}